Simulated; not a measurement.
{"formula": "Sc2Pd2BiSb", "space_group": "Pm", "property": "Bader charges", "method": {"name": "r²SCAN, with Bader's analysis of the density", "program": "our DFT code", "known_error": "In our tests on over 100 crystals, our DFT code's and VASP's mean charges of an element differed by 0.01 e in the median, and by about 0.3 e at most, in perchlorates, where our DFT code's match a calculation with all the electrons."}, "notes": ["A Bader charge is not an oxidation state: in a salt it's usually smaller, and in an alloy it also counts how the atoms share the space.", "Our own script averages the atoms' charges, and gives any maximum of the density on a bond between two like atoms of a non-metal or metalloid to those atoms.", "The values leave out spin–orbit coupling.", "The remaining notes are on the crystal's structure and ground state.", "The ground state's band edges weren't searched for again with spin–orbit coupling, so its gap with that may be too wide. The ground state's two gaps alone don't show whether spin–orbit coupling has inverted the bands.", "Without spin–orbit coupling, the gap in r²SCAN of a compound of Pb, Bi or Po can be far wider than the real one, as it is in PbTe and Bi₂Te₃."], "values": {"mean_charges_e": {"Sc": 1.61, "Pd": -1.15, "Bi": -0.47, "Sb": -0.46}, "mean_basin_volumes_Å3": {"Sc": 12.0, "Pd": 23.3, "Bi": 31.3, "Sb": 29.5}}, "structure": {"cell": {"a": 11.093, "b": 4.527, "c": 11.1, "beta": 109.48}, "sites": [["Sc", "1a", 0, 0, 0], ["Sc", "1a", 0.2469, 0, 0.751], ["Sc", "1a", 0.4964, 0, 0.4941], ["Sc", "1a", 0.7498, 0, 0.2487], ["Sc", "1b", 0.1231, 0.5, 0.3705], ["Sc", "1b", 0.3723, 0.5, 0.1233], ["Sc", "1b", 0.626, 0.5, 0.8759], ["Sc", "1b", 0.8717, 0.5, 0.6233], ["Pd", "1a", 0.2441, 0, 0.9992], ["Pd", "1a", 0.4985, 0, 0.7486], ["Pd", "1a", 0.7424, 0, 0.4928], ["Pd", "1a", 0.9993, 0, 0.2441], ["Pd", "1b", 0.1223, 0.5, 0.6289], ["Pd", "1b", 0.3721, 0.5, 0.3668], ["Pd", "1b", 0.6293, 0.5, 0.1289], ["Pd", "1b", 0.8788, 0.5, 0.879], ["Bi", "1a", 0.4985, 0, 0.9997], ["Bi", "1a", 0.7491, 0, 0.7482], ["Bi", "1a", 0.9977, 0, 0.4976], ["Bi", "1b", 0.3723, 0.5, 0.6217], ["Sb", "1a", 0.2481, 0, 0.2478], ["Sb", "1b", 0.1237, 0.5, 0.8748], ["Sb", "1b", 0.6223, 0.5, 0.3727], ["Sb", "1b", 0.8745, 0.5, 0.1242]], "relaxed_in": "r²SCAN", "starting_structure": "a calculated one from the Open Quantum Materials Database"}, "ground_state": {"method": "r²SCAN", "program": "our DFT code", "energy_above_hull_meV_per_atom": 1, "magnetic_order": "none"}, "run_times": {"this_property": ["Our DFT code, r²SCAN single point with Bader charges (24 atoms, 72 k-points): 33 s on 16 vCPUs (AMD EPYC)."]}}